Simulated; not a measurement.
{"formula": "MgTa5Ir6", "space_group": "Immm", "property": "relaxed structure and formation energy", "method": {"name": "r²SCAN", "program": "dft", "known_error": "On alloys and other crystals with few anions or none in our tests, it missed measured formation enthalpies by 0.05 eV per atom and volumes by 1.5% on average. Its competing phases and elements may have used any of our builds. Put on one zero, their energies agreed within 0.13 meV per atom in nine of ten, but about one magnetic run in fifty ended in another state."}, "notes": ["A learned potential took the relaxation's first steps, and DFT finished it. No distortion of lower symmetry was looked for, except any that an order of spins or orbitals brings, so the crystal may be unstable against one.", "The values with spin–orbit coupling rest on a further run, with no atom moved. All the others leave it out.", "The hull is built from a list of measured and predicted phases of these elements, in the same method. Most of those were relaxed by a learned potential and then loosely by DFT, which in a few left the potential's cell as it was.", "In our tests the cohesive energies of 22 transition metals missed by 0.4 eV per atom on average, and a compound carries its elements' errors in proportion.", "The states at the Fermi level are averaged over about 0.1 eV.", "A label such as Ta1 counts that element's sites, in the structure's order.", "The formation energy is relative to hcp Mg, bcc Ta and fcc Ir.", "Our list of phases has no other structure of this formula, so none was compared."], "structure": {"cell": {"a": 4.204, "b": 7.255, "c": 12.335}, "sites": [["Mg", "2a", 0, 0, 0], ["Ta", "2d", 0.5, 0, 0.5], ["Ta", "4i", 0, 0, 0.3559], ["Ta", "4j", 0.5, 0, 0.1809], ["Ir", "4h", 0, 0.2793, 0.5], ["Ir", "8l", 0, 0.2334, 0.1687]], "relaxed_in": "r²SCAN", "before_relaxation": {"source": "a calculated one from the Alexandria database", "space_group": "Immm", "cell": {"a": 4.228, "b": 7.322, "c": 12.404}, "sites": [["Mg", "2a", 0, 0, 0], ["Ta", "2d", 0.5, 0, 0.5], ["Ta", "4i", 0, 0, 0.3548], ["Ta", "4j", 0.5, 0, 0.1806], ["Ir", "4h", 0, 0.2775, 0.5], ["Ir", "8l", 0, 0.2351, 0.1686]]}}, "values": {"formation_energy_eV_per_atom": -0.655, "energy_above_hull_meV_per_atom": 5, "cohesive_energy_eV_per_atom": 7.67, "band_gap_eV": 0.0, "states_at_fermi_level_per_eV_per_atom": 0.3, "unenhanced_sommerfeld_coefficient_mJ_per_K2_per_mol_of_atoms": 0.7, "density_g_per_cm3": 18.38, "volume_Å3_per_atom": 15.68, "magnetic_order": "none", "formation_energy_with_spin_orbit_eV_per_atom": -0.655, "band_gap_with_spin_orbit_eV": 0.0, "states_at_fermi_level_with_spin_orbit_per_eV_per_atom": 0.3, "dimensions_of_bonding": 3, "is_polar": false, "nearest_neighbours_Å": {"Mg–Ir": 2.64, "Ta–Ir": 2.68, "Ta–Ta": 2.75}, "neighbours": {"Mg": "8 Ir (4 at 2.64 and 4 at 2.68 Å) and 4 Ta at 3.07 Å [distorted cuboctahedron]", "Ta1": "4 Ta at 2.75 Å and 8 Ir (4 at 2.84 and 4 at 2.92 Å) [cuboctahedron]", "Ta2": "8 Ir (2 at 2.70, 2 at 2.86 and 4 at 2.87 Å) and 4 Ta (2 at 2.75 and 2 at 3.01 Å) [cuboctahedron]", "Ta3": "8 Ir (2 at 2.68, 4 at 2.70 and 2 at 2.75 Å), 2 Ta at 3.01 Å and 2 Mg at 3.07 Å [cuboctahedron]", "Ir1": "2 Mg at 2.64 Å, 6 Ta (2 at 2.70, 2 at 2.75 and 2 at 2.92 Å) and 4 Ir at 2.96 Å", "Ir2": "7 Ta at 2.68 to 2.87 Å, 1 Mg at 2.68 Å and 4 Ir (2 at 2.92 and 2 at 2.96 Å)"}, "lowest_mixture_of_other_formulas": [{"formula": "TaIr", "space_group": "Cmcm", "share_of_atoms": 0.667, "formation_energy_eV_per_atom": -0.652, "structure_is_by_analogy": true}, {"formula": "MgTaIr2", "space_group": "I4/mmm", "share_of_atoms": 0.333, "formation_energy_eV_per_atom": -0.676, "structure_is_from": "OQMD"}], "energy_above_that_mixture_meV_per_atom": 5}, "notes_on_the_results": {"notes": ["The TaIr in the mixture lies 11 meV per atom below a measured form, which is in space group Pmma (COD 1523600).", "No lower state came from starting with parallel or opposed spins."]}, "run_times": {"relaxation_and_ground_state": ["The learned potential PET-MAD, first guess at the structure, which DFT may not use (12 atoms): 11 s on 4 vCPUs (Intel Xeon).", "r²SCAN single point, 7 runs (12 atoms): from 12 s (192 k-points, light settings) to 37 s (192 k-points, spin-polarised, light settings) on 4 vCPUs (AMD EPYC), summing to 2.4 min.", "r²SCAN single point, 5 runs: from 10 s (12 atoms, 480 k-points) to 50 s (24 atoms, 120 k-points, spin-polarised, light settings) on 16 vCPUs, summing to 2.8 min.", "r²SCAN relaxation, 2 runs (12 atoms): 15 s (225 k-points, 10 steps) and 20 s (480 k-points, 7 steps) on 16 vCPUs (AMD EPYC).", "r²SCAN single point with band energies (12 atoms, 240 k-points, bands at 193 k-points): 16 s on 16 vCPUs (AMD EPYC).", "r²SCAN single point with density of states (12 atoms, 135 k-points, 1,080-point k-mesh for the density of states): 14 s on 16 vCPUs (AMD EPYC).", "r²SCAN+SOC single point with density of states (12 atoms, 135 k-points, 1,080-point k-mesh for the density of states): 52 s on 16 vCPUs (AMD EPYC).", "Together these used 86 vCPU-minutes."]}}